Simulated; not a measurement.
{"formula": "Pd2PtZn", "space_group": "P4/mmm", "property": "optical response and colour of a metal", "method": {"name": "r²SCAN", "program": "dft", "known_error": "In our tests on 21 metals, its reflectance near 633 nm missed the measured one by 4 percentage points in the median, but by 19 to 28 in copper, TiN and AuAl₂, and in an earlier test by 38 in VN."}, "notes": ["The spectrum is that of independent particles, without local fields or spin–orbit coupling. The free electrons' damping isn't calculated, but taken as 0.1 eV. The transitions between bands are smeared by 0.1 eV, and their lifetimes, which would smooth peaks and dips, are left out.", "A reflectance is a flat surface's at normal incidence, and the colour is that of its mirror reflection in daylight. They and ε are means over polarisations. The film is free-standing and has that mean ε, and the sunlight is AM1.5G. The sphere is far smaller than the wavelength, and a value for a range is a mean over photon energy.", "The lowest plasmon is taken as the first energy at which ε₁ rises through zero with an ε₂ under 2, or under 5 if that zero is sharp."], "structure": {"cell": {"a": 3.879, "c": 3.881}, "sites": [["Pd", "2e", 0, 0.5, 0.5], ["Pt", "1a", 0, 0, 0], ["Zn", "1c", 0.5, 0.5, 0]], "relaxed_in": "r²SCAN", "starting_structure": "a calculated one from the Alexandria database"}, "values": {"unscreened_plasma_energy_of_free_electrons_eV": 6.2, "least_unscreened_plasma_energy_over_polarisations_eV": 6.06, "polarisation_of_plasmon_and_onset": "none, as they are those of the mean ε", "lowest_plasmon_eV": null, "interband_onset_eV": null, "reflectance_percent": {"450 nm": 61, "550 nm": 64, "633 nm": 65, "650 nm": 65}, "permittivity_at_633_nm": {"ε1": -10, "ε2": 21}, "interband_ε2": {"0.5 eV": 66, "0.75 eV": 58, "1 eV": 39, "1.25 eV": 25, "1.5 eV": 21, "2 eV": 20, "3 eV": 11, "5 eV": 6.2}, "plasmonic_quality_−ε1/ε2_at_633_nm": 0.49, "colour_CIELAB": {"L*": 84, "a*": 0, "b*": 3, "C*": 3}, "sunlight_absorbed_by_an_opaque_piece_percent": 30, "daylight_through_a_10_nm_film_percent": 22, "width_of_hyperbolic_range_eV": 0.0, "absorption_of_a_small_sphere_in_water_um2_per_um3": {"400 to 700 nm": 16, "700 to 1350 nm": 4.1}, "mean_interband_ε2_from_800_to_2500_nm": 40}, "ground_state": {"method": "r²SCAN", "program": "dft", "energy_above_hull_meV_per_atom": 44, "magnetic_order": "none"}, "notes_on_the_results": {"notes": ["The free electrons' plasma energy is 6.20 eV (6.1 across c and 6.5 along c). The mean ε₁ first rises through zero at 6.94 eV, but with an ε₂ of 3.4 that is too damped to count as a plasmon. With such a loss a zero counts only if its width is under a fifth of its energy, and this one's width is 5.24 eV. The mean ε has no plasmon up to 24 eV.", "Up to 8 eV, the mean ε₂ of the transitions between bands has a local peak of 6.7 at 4.8 eV. It is already over 1 at 0.3 eV, the lowest energy that is looked at, so no onset is given.", "At 633 nm, depending on the polarisation, it reflects 64% across c and 68% along c, a contrast of 4 points.", "Between 0.5 and 5 eV, a small sphere of it in water absorbs with its most prominent peak at 4.37 eV, where its cross-section for each volume is 82 μm² per μm³ and ε is −2.5 + 5.0i for the polarisation that absorbs most. The sphere's plasmon needs ε₁ near −3.5 and a small ε₂."]}, "run_times": {"this_property": ["r²SCAN single point with independent-particle optics (4 atoms, 1,008 k-points, 252-point k-mesh for the optics, 68 bands, k·p interpolation between the k-points): 54 s on 4 vCPUs (Intel Xeon)."]}}